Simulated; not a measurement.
{"title": "A matched pair for the selective deposition of Mo: MoCl₅, with aniline as the inhibitor, on TiN(100) and on SiO₂", "precursor": "MoCl₅ [molybdenum pentachloride]", "inhibitor": "aniline", "co-reactant": "H₂ [hydrogen]", "series": ["Selective deposition: MoCl₅ [molybdenum pentachloride], after aniline, on two surfaces. The first is each member in turn, and the second is amorphous SiO₂ with 4.1 OH per nm²", "Selective deposition: each precursor, after aniline, on two surfaces. The first is bare TiN(100), and the second is amorphous SiO₂ with 4.1 OH per nm²", "Selective deposition: MoCl₅ [molybdenum pentachloride], after each inhibitor, on two surfaces. The first is bare TiN(100), and the second is amorphous SiO₂ with 4.1 OH per nm²"], "method": "Plane-wave PAW DFT, on periodic slabs. Learned potentials quenched any glass and proposed the poses and paths, and r²SCAN+rVV10 refined the lowest, so it gives the structures, bond lengths and charges. The other functionals' energies are single points on those structures, with hybrids only where the slab has a gap. A lower pose or path may exist, and only a few sorts of first reaction were searched. On a layer those were up to three sorts at what is left of the surface, and one attack on the inhibitor.", "known_errors": "Such calculations failed our test of whether they predict a measured selectivity. A kinetic rule, which we fixed beforehand, turned their energies into a call of growth on one surface, on the other, or with no selectivity. It was right for 22 of 50 published cases (44%), where always saying “no selectivity” is right for 25. Of the 25 selective cases it got 6 and had 3 backwards, and it called 9 of the other 25 selective. Where all the functionals agreed it was right for 19 of 38. On 24 further cases it got 11, as does that same guess. This tests the slabs, the energies and that rule together, and says nothing of any one energy's accuracy. The simpler comparisons of rates that are given here weren't tested themselves, and neither they nor the methods' agreement should be read as a forecast of whether or where a film grows. Each surface is one small, ideal patch, which is taken to stay as it is. A rate is that of the most reactive site that was found, however scarce, so a face with few such sites can seem as reactive as one with many. Steps, grain boundaries, dirt, later reactions, the precursor's decomposition in the gas and the growth of nuclei are left out, so a ratio of first steps' rates isn't a film's selectivity. This method's transition states missed our check against measurements: r²SCAN+rVV10 put 18 of 19, mostly of small molecules on silicon and metals, lower against the gas than experiments do, and was off by 0.38 eV on average (76% of their mean size, or 3.7 decades in a rate at 250 °C), and rev-vdW-DF2 by 0.30 eV (59%). A second check judged r²SCAN+rVV10's mean errors by pass marks that we fixed beforehand. Its measurements are mostly of small molecules, and its desorptions mostly of weakly bound ones, near 200 K. The 55 free-energy barriers to desorption from metals were 22% off, mostly too high, which passes, but is no better than guessing one value for all (rev-vdW-DF2 was 30% off, mostly too low, and misses). Without Au and Ag r²SCAN+rVV10's error is 32%, which would miss. The 31 on bare oxides and graphite were 18% off, which passes (rev-vdW-DF2 was 29% off, and misses). The 20 prefactors of desorption were 1.5 decades off, mostly too high, which only just passes, but is no better than guessing one value for all. The 16 free-energy barriers to a first reaction on metals were 26% off, mostly too low, which misses (rev-vdW-DF2 was 26% off, mostly too low, and misses). The 14 free-energy barriers to a layer's decomposition on metals were 51% off, mostly too high, which misses, and is no better than guessing one value for all (rev-vdW-DF2 was 50% off, and misses). The worst was four times too high, in a perfect layer that left its fragments no free site, and 3 more layers gave no value. The 10 chances that a precursor reacts at a collision were 4.2 decades off, too high in 8, which misses, and is no better than guessing one value for all (rev-vdW-DF2 was 4.0 decades off, too high in 8, and misses). About half of those references are our estimates from the dose that saturates a face, whereas the calculation is for its best site. The 12 chances that H₂ or CH₄ reacts at a collision with a metal were 1.6 decades off, too high in 12, which passes (rev-vdW-DF2 was 1.0 decades off, too high in 10, and passes). The 43 full layers' densities were 27% off, which misses. On metals the outcome was right for 42 of 43 molecules that react on heating, and 18 of 27 that leave whole, which misses. Another 5 of its slowest cases hadn't ended. No rate was checked for a precursor of Mo, Ru or Hf, on a native oxide, or for any precursor on a layer. The SiO₂ slab isn't in its lowest form. The values here count from the slab as it was prepared, unless they say otherwise.", "definitions": "Energies are electronic ones, in eV, with no zero-point term. A binding energy, a top and a reaction energy count from the surface and the molecule apart, and are negative where they lie lower. A reaction's top is its highest saddle, or what stands in for one, and its products may lie higher still. Its barrier is that top above the whole molecule's bound state, as it's given. No barrier was searched between that state and the gas or a path's start, so the desorption barrier is taken as the binding's size. A reaction's values are those of the site where its path was followed, and its product may lie lower at another. A table of the fastest reaction's rates takes each method's own fastest at each temperature. But on a layer each reaction's way in from the gas was followed too, and gives the top where it's the harder step. A layer's loss counts from the intact layer, with any co-reactant apart. It's that of one of the better-held molecules, so a weaker one may go sooner, and the last ones later. A method that has no value for it is given r²SCAN+rVV10's in the fates. Those and the uptakes are a freshly dosed layer's, before any co-reactant. A star marks what is bound to the surface, and ·H a molecule or ligand that has taken up a hydrogen.", "rates": {"about": "Rates are by transition-state theory, from each named method's energies on r²SCAN+rVV10's structures, with a value for each temperature. The spread is the range of the methods' logarithms. rev-vdW-DF2 and optB88-vdW are close kin, so their agreement shows little. Gases are ideal, with their translation, rigid rotation, symmetry number and spin. Calculated vibrations are r²SCAN+rVV10's harmonic ones, of the whole molecule and of the surface's light atoms that it engages. A small imaginary one counts as real, and any under 50 cm⁻¹ is raised to that. Vibrations from the clean face are r²SCAN+rVV10's harmonic ones for the same sort of state without the inhibitor, so they leave out any entropy that crowding takes. Estimated vibrations come from a rule of ours, which turns a gas's rigid motions into soft vibrations and is fitted to calculated ones, so their prefactors are only typical ones. On 919 calculated states, most of them outside that fit, it misses the free energy's thermal part by 12% on average (about 13-fold in a rate at 280 °C), and by far more with bulky ligands, so it's shifted to match a like calculated state where there is one. Every site is taken to cover 0.2 nm², to match the calculated one, to ignore its neighbours and to trap each molecule that strikes it while it's empty. Desorption follows from that by detailed balance. “At once” marks a constant over kT/h, about 10¹³ s⁻¹, where this theory fails and no spread is given. A reaction's rate is how fast an unreacted site is converted for good, if that were its only reaction. A product can fall back until its by-product leaves, or until a further step uses it up, which is assumed to take a second. Only the time that a site spends unreacted is counted, so a rate can exceed that step's. A layer's group that leaves as a molecule counts as lost only once it's in the gas. An H atom that splits off an arriving molecule on a metal is assumed not to return. The rate includes the wait for a molecule, so it can't exceed the collisions, and methods that all reach that limit may still differ on the barrier. Tunnelling, other conformers and a weakly bound molecule's free gliding are left out, so the spread isn't the whole error. These are single steps on an ideal face, and not rates of growth.", "celsius": [250, 400, 550], "pressures_Pa": {"precursor": 10, "inhibitor": 100, "co-reactant": 100}}, "surfaces": {"TiN(100)": {"is": "bare TiN(100)", "work_function_eV": {"r²SCAN+rVV10": 2.79}}, "SiO₂": {"is": "amorphous SiO₂ with 4.1 OH per nm²", "note": "This is one patch of 1.5 nm² of one glass, whose sites differ from each other and from other patches'. It has strained small rings, and hollows about 5 Å deep.", "slab's_band_edges_from_the_vacuum_eV": {"r²SCAN+rVV10": {"highest_filled": -8.15, "lowest_empty": -1.93}, "HSE06-D3(BJ)": {"highest_filled": -9.09, "lowest_empty": -1.75}}}}, "precursor_on_the_clean_surfaces": {"TiN(100)": {"cell": "1.16 nm², 104 atoms before the gas, 3×3 k-points and 510 eV", "whole_molecule": {"held_by": "4 bonds between its Cl and the face's Ti and 1 bond between its Mo and the face's N", "shortest_distances_Å": {"its Cl to the face's Ti": 2.42, "its Mo to the face's N": 2.23}, "its_most_stretched_bond": "Mo–Cl, by 10%", "bader_charge_of_the_bound_molecule_e": -1.43, "binding_energy_eV": {"r²SCAN+rVV10": -6.57, "rev-vdW-DF2": -5.69, "optB88-vdW": -5.89, "spread": "0.88 eV (13%)"}, "vibrations": "calculated", "desorption": {"log10_prefactor_per_second_at_400_C": 18.9, "log10_rate_constant_per_second": {"r²SCAN+rVV10": [-43.1, -29.3, -20.5], "rev-vdW-DF2": [-34.6, -22.7, -15.1], "optB88-vdW": [-36.6, -24.2, -16.4], "spread": [8.5, 6.6, 5.4]}}}, "fastest_reaction_by_r²SCAN+rVV10_at_400_C": {"equation": "MoCl₅ → MoCl₄* + Cl*", "doubts": ["Some of these results are doubtful; see the notes after them."], "sort": "scission of its Mo–Cl bond", "lengths_at_its_top_Å": {"Mo–Cl, parting": 3.46}, "bader_charge_of_the_gas's_atoms_at_its_end_e": -1.78, "reaction_energy_eV": {"r²SCAN+rVV10": -6.79, "rev-vdW-DF2": -5.97, "optB88-vdW": -6.19, "spread": "0.82 eV (12%)"}, "vibrations": "calculated", "log10_prefactor_per_second_at_400_C": 12.8, "notes_on_the_results": {"doubts": ["By r²SCAN+rVV10 at 400 °C its product mostly falls back, so its rate rests on the assumed further step, and would be higher if that is quicker."]}}}, "SiO₂": {"cell": "1.45 nm², 101 atoms before the gas, 1×1 k-points and 540 eV", "whole_molecule": {"held_by": "1 bond between its Mo and the face's O and 1 hydrogen bond between its Cl and the face's H", "shortest_distances_Å": {"its Mo to the face's O": 2.28, "its Cl to the face's H": 2.11}, "bader_charge_of_the_bound_molecule_e": -0.04, "binding_energy_eV": {"r²SCAN+rVV10": -1.08, "rev-vdW-DF2": -0.9, "optB88-vdW": -1.18, "HSE06-D3(BJ)": -1.15, "spread": "0.28 eV (26%)"}, "vibrations": "calculated", "desorption": {"log10_prefactor_per_second_at_400_C": 17.6, "log10_rate_constant_per_second": {"r²SCAN+rVV10": [8.3, 10.4, 11.7], "rev-vdW-DF2": [10.0, 11.7, 12.8], "optB88-vdW": [7.4, 9.7, 11.1], "HSE06-D3(BJ)": [7.6, 9.9, 11.3], "spread": [2.6, 2.0, 1.7]}}}, "fastest_reaction_by_r²SCAN+rVV10_at_400_C": {"equation": "O–H* + MoCl₅ → O–MoCl₄* + HCl", "doubts": ["Some of these results are doubtful; see the notes after them."], "sort": "exchange of its Cl with the face's O–H", "lengths_at_its_top_Å": {"O–H, parting": 1.83, "H–Cl, forming": 1.31, "Mo–O, forming": 1.96}, "reaction_energy_with_the_by_product_in_the_gas_eV": {"r²SCAN+rVV10": -0.2, "rev-vdW-DF2": -0.15, "optB88-vdW": -0.4, "HSE06-D3(BJ)": -0.35, "spread": "0.25 eV (125%)"}, "the_same_with_the_product_settled_to_a_lower_form_which_the_rates_do_not_use_eV": {"r²SCAN+rVV10": -0.67, "rev-vdW-DF2": -0.5, "optB88-vdW": -0.65, "HSE06-D3(BJ)": -0.72, "spread": "0.22 eV (33%)"}, "desorption_barrier_of_the_by_product_eV": {"r²SCAN+rVV10": 0.34, "rev-vdW-DF2": 0.31, "optB88-vdW": 0.4, "HSE06-D3(BJ)": 0.37, "spread": "0.09 eV (26%)"}, "vibrations": "calculated", "log10_prefactor_per_second_at_400_C": 13.3, "notes_on_the_results": {"doubts": ["Another proposed path, which might be lower, came to nothing in DFT."]}}, "other_reactions": [{"equation": "MoCl₅ → MoCl₄* + Cl*", "no_result": "DFT followed it, but its top, its product or its rate was unsound, so its values are left out. As calculated it wasn't clearly faster than those that are given, though it might be."}]}}, "inhibitor_on_the_clean_surfaces": {"TiN(100)": {"cell": "1.16 nm², 104 atoms before the gas, 3×3 k-points and 510 eV", "whole_molecule": {"held_by": "1 bond between its N and the face's Ti", "shortest_distances_Å": {"its N to the face's Ti": 2.37}, "bader_charge_of_the_bound_molecule_e": -0.05, "binding_energy_eV": {"r²SCAN+rVV10": -1.35, "rev-vdW-DF2": -1.16, "optB88-vdW": -1.31, "spread": "0.19 eV (14%)"}, "vibrations": "calculated", "desorption": {"log10_prefactor_per_second_at_400_C": 17.4, "log10_rate_constant_per_second": {"r²SCAN+rVV10": [5.7, 8.3, 9.9], "rev-vdW-DF2": [7.5, 9.7, 11.1], "optB88-vdW": [6.0, 8.6, 10.2], "spread": [1.8, 1.4, 1.2]}}}, "fastest_reaction_by_r²SCAN+rVV10_at_400_C": {"equation": "aniline → NHPh* + H*, by N–H scission, with the H going to the face's N", "doubts": ["Some of these results are doubtful; see the notes after them."], "sort": "scission of its N–H bond at the face's N", "lengths_at_its_top_Å": {"N–H, parting": 1.37, "H–N, forming": 1.25}, "bader_charge_of_the_gas's_atoms_at_its_end_e": -0.31, "reaction_energy_eV": {"r²SCAN+rVV10": -0.71, "rev-vdW-DF2": -0.42, "optB88-vdW": -0.57, "spread": "0.29 eV (41%)"}, "vibrations": "calculated and estimated", "log10_prefactor_per_second_at_400_C": 12.8, "notes_on_the_results": {"doubts": ["By r²SCAN+rVV10 at 400 °C its H could return within a second, so its rate holds only if that H is carried off."]}}, "other_reactions": [{"equation": "aniline → C₆H₆N* + H*, by C–H scission, on the face's metal atoms", "doubts": ["Some of these results are doubtful; see the notes after them."], "r²SCAN+rVV10": {"reaction_energy_eV": -0.55}, "notes_on_the_results": {"doubts": ["Its reaction energy is that of a lower form of the product, to which no way was calculated."]}}, {"equation": "aniline → C₆H₆N* + H*, by C–H scission, with the H going to the face's N", "r²SCAN+rVV10": {"reaction_energy_eV": -0.03}, "notes_on_the_results": {"doubts": ["At 400 °C its product mostly falls back."]}}]}, "SiO₂": {"cell": "1.45 nm², 101 atoms before the gas, 1×1 k-points and 540 eV", "whole_molecule": {"held_by": "1 hydrogen bond between its N and the face's H", "shortest_distances_Å": {"its N to the face's H": 1.73}, "bader_charge_of_the_bound_molecule_e": 0.11, "binding_energy_eV": {"r²SCAN+rVV10": -1.13, "rev-vdW-DF2": -1.03, "optB88-vdW": -1.3, "HSE06-D3(BJ)": -1.16, "ωB97M-V": -1.17, "spread": "0.27 eV (24%)"}, "vibrations": "calculated", "desorption": {"log10_prefactor_per_second_at_400_C": 17.1, "log10_rate_constant_per_second": {"r²SCAN+rVV10": [7.5, 9.6, 11.0], "rev-vdW-DF2": [8.5, 10.4, 11.6], "optB88-vdW": [5.8, 8.4, 9.9], "HSE06-D3(BJ)": [7.2, 9.4, 10.8], "ωB97M-V": [7.1, 9.4, 10.8], "spread": [2.7, 2.0, 1.7]}}}, "fastest_reaction_by_r²SCAN+rVV10_at_400_C": {"equation": "OH* + aniline → NHPh* + H₂O", "doubts": ["Some of these results are doubtful; see the notes after them."], "sort": "condensation of its N–H with the face's O–H group", "lengths_at_its_top_Å": {"N–H, parting": 1.34, "O–H, parting": 1.34, "Si–N, forming": 1.85, "H–O, forming": 1.18}, "desorption_barrier_of_the_by_product_eV": {"r²SCAN+rVV10": 0.5, "rev-vdW-DF2": 0.38, "optB88-vdW": 0.46, "HSE06-D3(BJ)": 0.39, "ωB97M-V": 0.47, "spread": "0.12 eV (24%)"}, "vibrations": "calculated", "log10_prefactor_per_second_at_400_C": 11.8, "notes_on_the_results": {"doubts": ["An approximate top stands in for its transition state, so its rate is rough.", "Its top is a saddle that a separate search of ours found, and wasn't converged again here."]}}, "other_reactions": [{"equation": "aniline → NHPh* + H*, by N–H scission, opening one of the face's Si–O bonds", "r²SCAN+rVV10": {"reaction_energy_eV": -0.46}, "notes_on_the_results": {"doubts": ["At 400 °C its product mostly falls back."]}}]}}, "inhibitor_layers": {"TiN(100)": {"form": "a layer of C₆H₆N from aniline, held by N–Ti bonds (aniline → C₆H₆N* + ½ H₂)", "doubts": ["Some of these results are doubtful; see the notes after them."], "molecules_in_the_cell": 8, "height_Å": 6.5, "bonds_to_the_face": {"N–Ti": {"for_each_molecule": 1.0, "mean_Å": 1.97}}, "share_of_the_face_hidden_from_above": 0.92, "widest_opening_from_above_Å": 0.9, "widest_opening_with_one_missing_Å": 2.0, "energy_of_adding_the_first_eV": {"r²SCAN+rVV10": -1.27, "rev-vdW-DF2": -0.99, "optB88-vdW": -1.19, "spread": "0.28 eV (22%)"}, "loss_by_H₂": {"equation": "C₆H₆N* + H₂ → aniline + H*", "note": "In r²SCAN+rVV10 its top is crossed far faster than this, and the rate is set by the escape of what leaves.", "reaction_energy_with_the_by_product_adsorbed_eV": {"r²SCAN+rVV10": -0.02, "rev-vdW-DF2": 0.06, "optB88-vdW": 0.09, "spread": "0.11 eV"}, "reaction_energy_with_the_by_product_in_the_gas_eV": {"r²SCAN+rVV10": 1.66, "rev-vdW-DF2": 1.6, "optB88-vdW": 1.86, "spread": "0.26 eV (16%)"}, "vibrations": "calculated", "log10_rate_per_molecule_per_second": {"r²SCAN+rVV10": [-7.4, -1.6], "rev-vdW-DF2": [-6.9, -3.4, -1.2], "optB88-vdW": [-9.4, -5.4, -2.8]}}, "notes_on_the_results": {"doubts": ["The program warned of the cell with 4 molecules (density in vacuum).", "The program warned of the cell with 5 molecules (density in vacuum).", "The program warned of the cell with 6 molecules (density in vacuum).", "The program warned of the cell with 7 molecules (density in vacuum).", "The program warned of the cell with 8 molecules (density in vacuum).", "The program warned of the cell with 9 molecules (density in vacuum).", "The program warned of the layer with a hole (density in vacuum)."]}}, "SiO₂": {"form": "a layer of C₆H₆N from aniline, held by N–Si bonds, in place of some of the face's OH (aniline + OH* → C₆H₆N* + H₂O)", "molecules_in_the_cell": 5, "molecules_per_nm2": 3.4, "height_Å": 3.9, "bonds_to_the_face": {"N–Si": {"mean_Å": 1.7}}, "hydrogen_bonds": {"the face's O–H to its N": {"for_each_molecule": 0.2, "mean_Å": 1.78}, "its N–H to the face's O": {"for_each_molecule": 0.2, "mean_Å": 2.17}}, "share_of_the_face_hidden_from_above": 0.81, "widest_opening_from_above_Å": 3.2, "widest_opening_with_one_missing_Å": 4.3, "energy_of_adding_the_first_eV": {"r²SCAN+rVV10": 0.11, "rev-vdW-DF2": 0.12, "optB88-vdW": -0.07, "HSE06-D3(BJ)": -0.05, "ωB97M-V": 0.0, "spread": "0.19 eV (173%)"}, "notes_on_the_results": {"doubts": ["By r²SCAN+rVV10 this form wouldn't be taken up in 100 s at 100 Pa and then stay for a second, between 100 and 300 °C, so the layer may not form.", "At 200 °C, with the inhibitor at 100 Pa and what it gives off at 0.1 Pa, this layer's free energy is about 0.4 eV a cell above that of a layer of 1 molecule, by r²SCAN+rVV10 and a lone molecule's thermal terms. So it would fill only with more of the inhibitor, or less of that gas."]}}}, "precursor_on_a_full_layer": {"TiN(100)": {"cell": "1.78 nm², with 264 atoms in the slab and its layer, 2×2 k-points and a cutoff of 510 eV", "doubts": ["Some of these results are doubtful; see the notes after them."], "not_searched": ["The products of scission of its Mo–Cl bond didn't keep their bonds as DFT relaxed them."], "whole_molecule": {"held_by": "the charge that it has traded with the surface, with no bond or hydrogen bond, going by distances", "shortest_distances_Å": {"its Cl to an inhibitor's H": 2.63}, "height_of_its_Mo_above_the_undisturbed_layer's_highest_heavy_atom_Å": 3.5, "bader_charge_of_the_bound_molecule_e": -0.64, "binding_energy_eV": {"r²SCAN+rVV10": -1.22, "rev-vdW-DF2": -0.95, "optB88-vdW": -1.17, "spread": "0.27 eV (22%)"}, "vibrations": "estimated", "desorption": {"log10_prefactor_per_second_at_400_C": 16.8, "log10_rate_constant_per_second": {"r²SCAN+rVV10": [6.5, 8.8, 10.3], "rev-vdW-DF2": [9.0, 10.8, 11.9], "optB88-vdW": [7.0, 9.2, 10.6], "spread": [2.5, 2.0, 1.6]}}}, "notes_on_the_results": {"doubts": ["The whole precursor binds more strongly once it has entered between the inhibitors, which is listed as a reaction.", "The bound precursor is partly or wholly an ion, with no bond to the face or the layer. Such ions repel, so this binding holds only for about one to a cell, and doesn't show that they would fill the sites. No hybrid checked that transfer of charge, which semilocal functionals tend to overstate."]}}, "SiO₂": "It wasn't calculated, since this layer isn't shown to stay at any of these temperatures, by any of the methods."}, "precursor_on_a_layer_with_one_molecule_missing": {"TiN(100)": {"cell": "1.78 nm², with 251 atoms in the slab and its layer, 2×2 k-points and a cutoff of 510 eV", "doubts": ["Some of these results are doubtful; see the notes after them."], "not_searched": ["No further reaction was searched, since in the learned potential the precursor reacts freely with the face itself."], "whole_molecule": {"held_by": "the charge that it has traded with the surface, with no bond or hydrogen bond, going by distances", "shortest_distances_Å": {"its Cl to an inhibitor's H": 2.71}, "height_of_its_Mo_above_the_undisturbed_layer's_highest_heavy_atom_Å": 1.1, "bader_charge_of_the_bound_molecule_e": -0.81, "binding_energy_eV": {"r²SCAN+rVV10": -1.65, "rev-vdW-DF2": -1.14, "optB88-vdW": -1.42, "spread": "0.51 eV (31%)"}, "vibrations": "estimated", "desorption": {"log10_prefactor_per_second_at_400_C": 16.8, "log10_rate_constant_per_second": {"r²SCAN+rVV10": [5.6, 7.6], "rev-vdW-DF2": [7.2, 9.4, 10.7], "optB88-vdW": [7.3, 9.0]}}}, "notes_on_the_results": {"doubts": ["The bound precursor is partly or wholly an ion, with no bond to the face or the layer. Such ions repel, so this binding holds only for about one to a cell, and doesn't show that they would fill the sites. No hybrid checked that transfer of charge, which semilocal functionals tend to overstate."]}}, "SiO₂": "It wasn't calculated, since this layer isn't shown to stay at any of these temperatures, by any of the methods."}, "comparison": {"about": "These are calculated steps on ideal slabs, and no forecast of whether or where a film grows, even where the methods agree. A rule that we built on such steps called 22 of 50 published cases of selective deposition rightly (44%), where always saying “no selectivity” gets 25. What follows comes from the same states as the rates above. The precursor's uptake is how often an empty site gains it for at least a second. Where the bound molecule stays that long, every collision is assumed to count, less any that a calculated saddle before that state turns back. Otherwise it's the collisions times the chance of its likeliest reaction that leaves its central atom there. It has a range where a product can fall back or carry that atom off, or where the whole molecule, if it ignored its neighbours, would fill most sites but leaves within a second, as the further step that uses that state up takes a second or no time. Where r²SCAN+rVV10 has a by-product leave within that second, its calculated exit is the further step, and gives no range. By our own criterion the inhibitor stays where a lone molecule takes the layer's form within 100 s at 100 Pa, and then can't return to the gas within a second. A form that loses an H to a metal, or an acidic one to a bare metallic nitride's N or a metal's adsorbed O (whose hop to the metal is assumed), stays instead unless it's over 0.2 eV uphill in free energy, with that H adsorbed or gone as H₂ at 0.1 Pa, and always where we lack the H's energy. The layer is then taken to be complete, unless heat removes one of its molecules, or takes one over the top of a scission on a metal (other than a β hydrogen's), within a second, which may only thin it, and the precursor then has no rate. Nor has it where a form that wouldn't last crosses such a top, or loses one of two fragments other than H, sooner than it returns to the gas. Otherwise, where no form stays the surface is taken to be clean, though a few molecules may still break there, and where only another form does, whose layer wasn't calculated, the precursor has no rate. A layer is full by our own cut-off on what a further molecule gains, and a missing molecule's site is as it was before the inhibitor came. Further bonds, cross-links and reactions of a molecule's leftover ligands are left out, and only a few sorts of loss were searched. A form that has given off a by-product is assumed not to return, though on a hydroxylated oxide it might, by taking a neighbouring OH's proton.", "the_inhibitor's_fate": {"TiN(100)": {"note": "These leave out its decomposition, which has no calculated rate.", "r²SCAN+rVV10": ["stays unless it decomposes", "stays unless it decomposes", "stays unless it decomposes"], "rev-vdW-DF2": ["stays unless it decomposes", "stays unless it decomposes", "stays but may not fill its layer"], "optB88-vdW": ["stays unless it decomposes", "stays unless it decomposes", "stays unless it decomposes"]}, "SiO₂": {"r²SCAN+rVV10": ["reacts too slowly to stay", "reacts too slowly to stay", "reacts too slowly to stay"], "rev-vdW-DF2": ["reacts too slowly to stay", "reacts too slowly to stay", "reacts too slowly to stay"], "optB88-vdW": ["reacts too slowly to stay", "reacts too slowly to stay", "reacts too slowly to stay"], "HSE06-D3(BJ)": ["reacts too slowly to stay", "reacts too slowly to stay", "reacts too slowly to stay"], "ωB97M-V": ["reacts too slowly to stay", "reacts too slowly to stay", "reacts too slowly to stay"]}}, "log10_of_the_precursor's_uptake_on_TiN(100)_over_that_on_SiO₂": {"without the inhibitor": {"r²SCAN+rVV10": [1.0, 1.8, 2.2], "rev-vdW-DF2": [2.0, 2.5, 2.8], "optB88-vdW": [0.0, 0.4, 1.0], "spread": [2.0, 2.1, 1.8]}}, "at_400_C": {"the inhibitor": "By r²SCAN+rVV10, on TiN(100) the inhibitor stays unless it decomposes, and on SiO₂ it reacts too slowly to stay. On TiN(100) the layer's form lasts only if the H that it loses is carried off. On TiN(100) no rate is given for the layer's loss by heat. On SiO₂ the inhibitor would react in about 10^3.9 s, so a longer dose or a slightly lower barrier would leave some of it. On SiO₂ the inhibitor's own barrier is rough, as its top is no saddle.", "without the inhibitor": "By r²SCAN+rVV10, on TiN(100) the precursor binds by 6.6 eV and stays, and is assumed to be taken up at every collision, which is an upper limit, as any barrier on its way in is left out. On SiO₂ the precursor is taken up by reacting (O–H* + MoCl₅ → O–MoCl₄* + HCl), at about 10^2 s⁻¹. On SiO₂ that reaction may have an easier way than the one that is given, so the rate may be too low. Its calculated uptake is at least tenfold faster on TiN(100) by r²SCAN+rVV10 and rev-vdW-DF2, but within tenfold on the two by optB88-vdW. It's over 1 s⁻¹ on both by all 3 methods."}}, "run_times": {"about": "Measured hours of all the calculations that this pair draws on, most of which other records share. A card is a GPU.", "programs": ["dft", "dft", "PET-MAD-S 1.6.0", "simple-dftd3 1.7"], "r²SCAN+rVV10": {"core_hours": 1241.12}, "rev-vdW-DF2": {"core_hours": 173.84}, "optB88-vdW": {"core_hours": 190.03}, "HSE06-D3(BJ)": {"core_hours": 4.04, "card_hours": 0.14}, "ωB97M-V": {"core_hours": 6.77, "card_hours": 0.16}, "searches, and other runs": {"core_hours": 602.83, "card_hours": 0.22}}}